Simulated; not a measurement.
{"formula": "La6P5", "space_group": "C2/m", "property": "orbital make-up of the electronic states", "method": {"name": "r²SCAN+rVV10, with Löwdin's projections of the states", "program": "our DFT code", "known_error": "In our tests on 61 crystals, our DFT code and VASP agreed within 0.05 eV on a centre and 1 point on a share nine times in ten, but another choice of orbitals often changes a share by 10 to 60% of itself, and typically moves a centre by 0.1 eV, or by 0.3 for an early metal's d and 0.7 for a metal's p."}, "notes": ["Our DFT code projects the states on free atoms' orbitals, made orthogonal by Löwdin's method, and our own script averages over energy, so counts and shares are approximate.", "A shell's centre is the mean energy of the middle 80% of its filled states, over all its element's atoms, and its marks are the means around their 10% and 90% points. Its count includes its share of the bonds, so a formally empty shell has one too.", "Energies are from the Fermi level, and states are counted down to −12 eV, or −17 for La 5d and P 3p. A shell may have gaps between its marks, so its centre is a mean and needn't be a level. Weight in a distant band can pull a mark far out, and the centre too.", "Densities of states are of both spins, and are converged to about 5%, except beside narrow peaks and in dips. Those at the Fermi level are averaged over about 0.1 eV, so beside a steep edge they take in its tail.", "The rest of the states lies in shells that aren't named, such as most elements' outer s, or in no orbital, as between the atoms. Most metals' empty p shells aren't projected on, so their neighbours' counts and shares take in part of that weight.", "The d shell of La is wide enough to take in part of the neighbours' states, so its weight in the filled states and at the Fermi level can be too high.", "The f shell of La is empty in the free atom, so its count is mixed in from other states, and its weight in the filled states and at the Fermi level depends much on the projection.", "The remaining notes are on the crystal's structure and ground state.", "r²SCAN+rVV10 can give a metal moments that are too large, or that the real one lacks, and can choose the wrong order."], "caution": "The crystal's structure or ground state is in some doubt; see the notes after the results.", "values": {"filled_shells": {"La 5d": {"electrons_per_atom": 2.0, "centre_eV": null, "lower_mark_eV": null, "upper_mark_eV": -0.5}, "La 4f": {"electrons_per_atom": 0.1, "centre_eV": -2.09, "lower_mark_eV": -5.3, "upper_mark_eV": -0.7}, "P 3p": {"electrons_per_atom": 3.8, "centre_eV": -2.41, "lower_mark_eV": -3.4, "upper_mark_eV": -1.8}}, "states_at_the_fermi_level_per_eV_per_atom": 0.41, "mean_states_per_eV_per_atom_in_ranges_from_the_fermi_level": {"−1.5 to 0 eV": 0.19, "−0.3 to 0 eV": 0.34, "0 to 0.3 eV": 0.59, "0 to 1.5 eV": 0.67}, "shares_at_the_fermi_level_percent": {"La 5d": 80, "La 4f": 6, "P 3p": 6, "the rest": 7}, "states_at_the_fermi_level_per_eV_per_atom_of_its_element": {"La 5d": 0.61, "La 4f": 0.049, "P 3p": 0.054}}, "structure": {"cell": {"a": 7.364, "b": 12.74, "c": 7.364, "beta": 109.51}, "sites": [["La", "4i", 0.2402, 0, 0.7585], ["La", "8j", 0.2421, 0.1727, 0.2449], ["P", "2a", 0, 0, 0], ["P", "4g", 0, 0.334, 0], ["P", "4h", 0, 0.1666, 0.5]], "relaxed_in": "r²SCAN+rVV10", "starting_structure": "a calculated one from the Alexandria database"}, "ground_state": {"method": "r²SCAN+rVV10", "program": "our DFT code", "energy_above_hull_meV_per_atom": 0, "magnetic_order": "ferromagnetic", "kind_of_order_is_decided_in_this_method": false}, "notes_on_the_results": {"notes": ["Part of La 5d lies far down, among the s bands, which pull its lower mark down to −7.7 eV, and can pull its centre too, which comes out at −2.54 eV, so neither is given as a value.", "Within 1.5 eV of the Fermi level the density of states, per eV and atom and averaged over about 0.1 eV, is highest (1.02) at the upper end of that range. Unaveraged, it is under 0.002, as in a gap or a very light band, from about −1.38 to −1.08 eV.", "The remaining notes are on the crystal's structure and ground state.", "The magnetic order is undecided, since a rougher run with opposed spins, which are slight within the atomic spheres, ended near or below parallel spins and wasn't followed up."]}, "run_times": {"this_property": ["Our DFT code, r²SCAN+rVV10 single point with density of states (11 atoms, 180 k-points, 1,210-point k-mesh for the density of states, spin-polarised): 2.5 min on 16 vCPUs (AMD EPYC)."]}}